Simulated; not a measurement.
{"material": "LaScO₃/LaSc₀.₂₅In₀.₇₅O₃ on NdScO₃(001)", "family": "junctions of perovskite oxides", "design": {"substrate": "NdScO3", "face": "001", "first": "LaScO3", "second": "LaSc0.25In0.75O3"}, "junction": "LaScO₃/LaSc₀.₂₅In₀.₇₅O₃ on NdScO₃(001)", "structure": "perovskite", "substrate": "NdScO₃", "face": "(001)", "method": {"program": "dft", "version": "0.2.0 for most permittivities and relaxations of superlattices", "settings": "PAW at 520 eV. Each layer is relaxed in r²SCAN as a strained bulk crystal. Its band edges are those of a dielectric-dependent hybrid, which is PBE0 with its share of exact exchange set once to the inverse of the layer's electronic permittivity in r²SCAN. r²SCAN adds the shifts from a finer k-mesh and from spin–orbit coupling. The potentials at the atoms of an r²SCAN superlattice line up the two layers, whose middles are held while the interfaces relax, and the barriers are the mean of its two interfaces'."}, "check_against_measurements": {"summary": "The barrier for holes was compared with five measured junctions (Schafranek et al., 2011; Treske et al., 2015; Baniecki et al., 2017; Kim et al., 2019; Hoffmann et al., 2026), which are too few for a verdict. Two of the five are photoemission values that their authors think 0.3 and 0.4 eV too small, and two more junctions were left out since laboratories disagree. Its mean error was 0.58 eV in a value, more than the measured values' mean size of 0.34 eV, and 0.43 eV in a change between two junctions, which beats predicting no change (0.73 eV) only through one of the five. Two barriers calculated as 1.1 eV were measured as 0.16 and 0.30 eV, and one calculated as −0.54 eV as 0.15 eV. HSE06, which hadn't been chosen beforehand, did better on the same five, with 0.37 eV in a value and 0.16 eV in a change. The barrier for electrons did worse than predicting no change, with a mean error of 1.2 eV on six junctions, whose values were derived from valence offsets and gaps, or from tunnelling fits that their authors call underestimates (Kim et al., 2017 and 2019; Cho et al., 2021). Alloys and the gaps are unchecked.", "properties": {"barrier for holes": {"bar": "missed, with too few cases, an error in a change of 0.43 eV, against a bar of 0.35 and 0.73 for predicting no change, and an error in a value of 0.58 eV, against a bar of 0.17", "least_change_taken_as_resolved": "0.75 eV"}}, "failed": {"barrier for electrons": "an error in a change of 0.83 eV, against a bar of 0.13 and 0.27 for predicting no change"}}, "warnings": "An alloy is one small ordered cell, the interfaces are undoped, and the atoms don't vibrate. Whether a layer could be grown, or would relax its strain, separate or take another structure, is untested. Each bulk layer keeps a centre of inversion, so a ferroelectric is calculated unpolarised. The superlattice's free planes can polarise. In five junctions with a titanate, barring their moves in the plane changed the r²SCAN line-up by up to 0.05 eV. Relaxed in the DFT code's r²SCAN, eleven alloys' lattice constants lay from 0.1% below to 0.8% above the interpolated ones, so an alloy's strains can be out by that much. Two B cations in equal amounts are in rock-salt order, whose gap may be far from a random alloy's. The layers share an AO plane at one interface and a BO₂ plane at the other, and the barriers are the mean of the two. Those planes leave no charge even where the cations' valences differ, so any electron gas is left out.", "definitions": "The barrier for electrons is the second layer's conduction edge less the first's, and that for holes is the first's valence edge less the second's. Of the four methods, the last is the result, and the only one that the check against measurements speaks of. The substrate only sets the lattice in the plane. Strain is positive under tension, against a lattice that in an alloy is interpolated linearly between calculated ones.", "barriers_from_the_first_layer_into_the_second_eV": {"r²SCAN": {"electrons": -0.081, "holes": -0.22}, "HSE06": {"electrons": -0.501, "holes": -0.264}, "dielectric-dependent hybrid": {"electrons": -0.457, "holes": -0.21}, "that hybrid with spin–orbit coupling": {"electrons": -0.46, "holes": -0.207}}, "calculated_alignment": "straddling (type I)", "layers": [{"material": "LaScO₃", "is_an_ordered_model_of_an_alloy": false, "strains_along_the_cell_vectors_in_the_plane_percent": [-0.87, -0.87], "principal_strains_in_the_plane_percent": [-0.87, -0.87], "strain_along_the_growth_percent": 0.62, "mean_bonds_A": {"Sc–O": 2.096}, "mean_B_O_B_angles_degrees": {"in the plane": 149.0, "across the plane": 148.7}, "electronic_permittivity_r2scan": 4.64, "share_of_exact_exchange": 0.215, "orbitals_of_the_edges_r2scan": {"valence": {"O 2p": 0.96, "La 5p": 0.011, "La 5d": 0.019, "La 4f": 0.006}, "conduction": {"O 2p": 0.024, "Sc 3d": 0.631, "La 5d": 0.103, "La 4f": 0.242}}, "gap_eV": {"r²SCAN": 4.462, "HSE06": 5.799, "dielectric-dependent hybrid": 6.185, "that hybrid with spin–orbit coupling": 6.184}, "structure_before_relaxing_A": {"symbols": ["O", "O", "O", "O", "O", "O", "O", "O", "O", "O", "O", "O", "Sc", "Sc", "Sc", "Sc", "La", "La", "La", "La"], "cell": [[5.683, 0.0, 0.0], [0.0, 5.683, 0.0], [0.0, 0.0, 8.149721]], "positions": [[1.278675, 1.562825, -0.20376], [4.120175, 1.278675, 0.20376], [1.562825, 4.404325, -0.20376], [4.404325, 4.120175, 0.20376], [0.284126, 0.0, 2.03743], [2.557374, 2.8415, 2.03743], [1.278675, 1.562825, 4.278621], [4.120175, 1.278675, 3.8711], [1.562825, 4.404325, 4.278621], [4.404325, 4.120175, 3.8711], [-0.284126, 0.0, 6.112291], [3.125626, 2.8415, 6.112291], [0.0, 0.0, 0.0], [2.8415, 2.8415, 0.0], [0.0, 0.0, 4.074861], [2.8415, 2.8415, 4.074861], [2.8415, 0.0, 2.03743], [0.0, 2.8415, 2.03743], [2.8415, 0.0, 6.112291], [0.0, 2.8415, 6.112291]]}, "structure_after_relaxing_A": {"symbols": ["O", "O", "O", "O", "O", "O", "O", "O", "O", "O", "O", "O", "Sc", "Sc", "Sc", "Sc", "La", "La", "La", "La"], "cell": [[5.683, 0.0, 0.0], [0.0, 5.683, 0.0], [0.0, 0.0, 8.156985]], "positions": [[1.167808, 1.678705, 7.732001], [4.009308, 1.162795, 0.424984], [1.673692, 4.520205, 7.732001], [4.515192, 4.004295, 0.424984], [0.547895, 0.162276, 2.039246], [2.293605, 3.003776, 2.039246], [1.167808, 1.678705, 4.503476], [4.009308, 1.162795, 3.653509], [1.673692, 4.520205, 4.503476], [4.515192, 4.004295, 3.653509], [5.135105, -0.162276, 6.117739], [3.389395, 2.679224, 6.117739], [0.0, 0.0, -0.0], [2.8415, 2.8415, -0.0], [0.0, -0.0, 4.078493], [2.8415, 2.8415, 4.078493], [2.89912, -0.222141, 2.039246], [-0.05762, 2.619359, 2.039246], [2.78388, 0.222141, 6.117739], [0.05762, 3.063641, 6.117739]]}}, {"material": "LaSc₀.₂₅In₀.₇₅O₃", "is_an_ordered_model_of_an_alloy": true, "strains_along_the_cell_vectors_in_the_plane_percent": [-2.22, -2.22], "principal_strains_in_the_plane_percent": [-2.22, -2.22], "strain_along_the_growth_percent": 2.38, "mean_bonds_A": {"In–O": 2.15, "Sc–O": 2.095}, "mean_B_O_B_angles_degrees": {"in the plane": 144.9, "across the plane": 146.9}, "electronic_permittivity_r2scan": 4.48, "share_of_exact_exchange": 0.223, "orbitals_of_the_edges_r2scan": {"valence": {"O 2p": 0.918, "In 4d": 0.062, "La 5d": 0.009, "La 4f": 0.007}, "conduction": {"O 2s": 0.237, "O 2p": 0.145, "In 5s": 0.298, "Sc 4s": 0.015, "Sc 3d": 0.005, "La 5s": 0.022, "La 6s": 0.225, "La 5d": 0.009, "La 4f": 0.039}}, "gap_eV": {"r²SCAN": 4.16, "HSE06": 5.034, "dielectric-dependent hybrid": 5.518, "that hybrid with spin–orbit coupling": 5.517}, "structure_before_relaxing_A": {"symbols": ["O", "O", "O", "O", "O", "O", "O", "O", "O", "O", "O", "O", "In", "In", "In", "Sc", "La", "La", "La", "La"], "cell": [[5.683, 0.0, 0.0], [0.0, 5.683, 0.0], [0.0, 0.0, 8.33145]], "positions": [[1.278675, 1.562825, -0.208271], [4.120175, 1.278675, 0.208271], [1.562825, 4.404325, -0.208271], [4.404325, 4.120175, 0.208271], [0.28417, 0.0, 2.082862], [2.55733, 2.8415, 2.082862], [1.278675, 1.562825, 4.373996], [4.120175, 1.278675, 3.957454], [1.562825, 4.404325, 4.373996], [4.404325, 4.120175, 3.957454], [-0.28417, 0.0, 6.248587], [3.12567, 2.8415, 6.248587], [0.0, 0.0, 0.0], [2.8415, 2.8415, 0.0], [0.0, 0.0, 4.165725], [2.8415, 2.8415, 4.165725], [2.8415, 0.0, 2.082862], [0.0, 2.8415, 2.082862], [2.8415, 0.0, 6.248587], [0.0, 2.8415, 6.248587]]}, "structure_after_relaxing_A": {"symbols": ["O", "O", "O", "O", "O", "O", "O", "O", "O", "O", "O", "O", "In", "In", "In", "Sc", "La", "La", "La", "La"], "cell": [[5.683, 0.0, 0.0], [0.0, 5.683, 0.0], [0.007214, -0.012876, 8.41559]], "positions": [[1.138438, 1.69668, 7.888174], [3.970134, 1.134615, 0.515681], [1.72008, 4.535509, 7.899909], [4.551776, 3.973444, 0.527416], [0.604599, 0.193284, 2.105193], [2.257104, 3.029677, 2.152151], [1.173839, 1.708894, 4.669587], [3.969564, 1.162196, 3.731782], [1.72065, 4.507928, 4.683807], [4.516375, 3.96123, 3.746002], [5.085615, -0.20616, 6.310396], [3.43311, 2.640447, 6.263438], [0.0, -0.0, 0.0], [2.8415, 2.8415, -0.0], [0.003607, -0.006438, 4.207795], [2.845107, 2.835062, 4.207795], [2.923263, -0.253606, 2.125971], [-0.06972, 2.590027, 2.133331], [2.766951, 0.240729, 6.289619], [0.076935, 3.080097, 6.282258]]}}], "superlattice": {"thicknesses_A": {"LaSc₀.₂₅In₀.₇₅O₃": 23.1, "LaScO₃": 26.5}, "atoms_held": [1, 3, 6, 8, 11, 14, 17, 20, 23, 26, 29, 31, 34, 36, 39, 42, 45, 48, 51, 53, 56, 59, 63, 66, 70, 73, 76, 79, 82, 85, 89, 92, 95, 98, 102, 105, 108, 111, 115, 118], "structure_before_relaxing_A": {"symbols": ["O", "O", "O", "O", "O", "O", "O", "O", "O", "O", "O", "O", "O", "O", "O", "O", "O", "O", "O", "O", "O", "O", "O", "O", "O", "O", "O", "O", "O", "O", "O", "O", "O", "In", "In", "In", "In", "In", "In", "In", "In", "Sc", "Sc", "Sc", "La", "La", "La", "La", "La", "La", "La", "La", "La", "La", "La", "O", "O", "O", "O", "O", "O", "O", "O", "O", "O", "O", "O", "O", "O", "O", "O", "O", "O", "O", "O", "O", "O", "O", "O", "O", "O", "O", "O", "O", "O", "O", "O", "O", "O", "O", "O", "O", "O", "O", "Sc", "Sc", "Sc", "Sc", "Sc", "Sc", "Sc", "Sc", "Sc", "Sc", "Sc", "Sc", "Sc", "La", "La", "La", "La", "La", "La", "La", "La", "La", "La", "La", "La", "La"], "cell": [[5.683, 0.0, 0.0], [0.0, 5.683, 0.0], [0.019838, -0.035409, 49.653074]], "positions": [[1.151062, 1.674147, 49.125658], [1.138438, 1.69668, 7.888174], [1.145652, 1.683804, 16.303764], [3.977348, 1.121739, 8.931271], [3.984562, 1.108863, 17.346861], [1.732704, 4.512976, 49.137393], [1.72008, 4.535509, 7.899909], [1.727294, 4.522633, 16.315499], [4.55899, 3.960568, 8.943006], [4.566204, 3.947692, 17.358596], [0.604599, 0.193284, 2.105193], [0.611813, 0.180408, 10.520783], [0.619027, 0.167532, 18.936373], [2.257104, 3.029677, 2.152151], [2.264318, 3.016801, 10.567741], [2.271532, 3.003925, 18.983331], [1.173839, 1.708894, 4.669587], [1.181053, 1.696018, 13.085177], [1.188267, 1.683142, 21.500767], [3.969564, 1.162196, 3.731782], [3.976778, 1.14932, 12.147372], [3.983992, 1.136444, 20.562962], [1.72065, 4.507928, 4.683807], [1.727864, 4.495052, 13.099397], [1.735078, 4.482176, 21.514987], [4.516375, 3.96123, 3.746002], [4.523589, 3.948354, 12.161592], [4.530803, 3.935478, 20.577182], [5.085615, 5.47684, 6.310396], [5.092829, 5.463964, 14.725986], [3.43311, 2.640447, 6.263438], [3.440324, 2.627571, 14.679028], [3.447538, 2.614695, 23.094618], [-0.0, 0.0, 0.0], [0.007214, 5.670124, 8.41559], [0.014428, 5.657248, 16.83118], [2.848714, 2.828624, 8.41559], [2.855928, 2.815748, 16.83118], [0.003607, 5.676562, 4.207795], [0.010821, 5.663686, 12.623385], [0.018035, 5.65081, 21.038975], [2.845107, 2.835062, 4.207795], [2.852321, 2.822186, 12.623385], [2.859535, 2.80931, 21.038975], [2.923263, 5.429394, 2.125971], [2.930477, 5.416518, 10.541561], [2.937691, 5.403642, 18.957151], [5.61328, 2.590027, 2.133331], [5.620494, 2.577151, 10.548921], [5.627708, 2.564275, 18.964511], [2.766951, 0.240729, 6.289619], [2.774165, 0.227853, 14.705209], [0.076935, 3.080097, 6.282258], [0.084149, 3.067221, 14.697848], [0.091363, 3.054345, 23.113438], [1.187646, 1.643296, 24.757135], [1.187646, 1.643296, 32.91412], [1.187646, 1.643296, 41.071105], [4.029146, 1.127386, 25.607103], [4.029146, 1.127386, 33.764088], [4.029146, 1.127386, 41.921073], [4.009308, 1.162795, 0.424984], [1.69353, 4.484796, 24.757135], [1.69353, 4.484796, 32.91412], [1.69353, 4.484796, 41.071105], [4.53503, 3.968886, 25.607103], [4.53503, 3.968886, 33.764088], [4.53503, 3.968886, 41.921073], [4.515192, 4.004295, 0.424984], [0.567733, 0.126867, 27.221365], [0.567733, 0.126867, 35.37835], [0.567733, 0.126867, 43.535335], [2.313444, 2.968367, 27.221365], [2.313444, 2.968367, 35.37835], [2.313444, 2.968367, 43.535335], [1.187646, 1.643296, 29.685595], [1.187646, 1.643296, 37.84258], [1.187646, 1.643296, 45.999565], [4.029146, 1.127386, 28.835628], [4.029146, 1.127386, 36.992613], [4.029146, 1.127386, 45.149598], [1.69353, 4.484796, 29.685595], [1.69353, 4.484796, 37.84258], [1.69353, 4.484796, 45.999565], [4.53503, 3.968886, 28.835628], [4.53503, 3.968886, 36.992613], [4.53503, 3.968886, 45.149598], [5.154944, 5.485315, 23.142873], [5.154944, 5.485315, 31.299858], [5.154944, 5.485315, 39.456843], [5.154944, 5.485315, 47.613828], [3.409233, 2.643815, 31.299858], [3.409233, 2.643815, 39.456843], [3.409233, 2.643815, 47.613828], [0.019839, 5.647591, 25.182119], [0.019839, 5.647591, 33.339104], [0.019839, 5.647591, 41.496089], [2.861338, 2.806091, 25.182119], [2.861338, 2.806091, 33.339104], [2.861338, 2.806091, 41.496089], [2.8415, 2.8415, -0.0], [0.019839, 5.647591, 29.260612], [0.019839, 5.647591, 37.417597], [0.019839, 5.647591, 45.574582], [2.861338, 2.806091, 29.260612], [2.861338, 2.806091, 37.417597], [2.861338, 2.806091, 45.574582], [2.918958, 5.42545, 27.221365], [2.918958, 5.42545, 35.37835], [2.918958, 5.42545, 43.535335], [5.645218, 2.58395, 27.221365], [5.645218, 2.58395, 35.37835], [5.645219, 2.58395, 43.535335], [2.803718, 0.186732, 23.142873], [2.803718, 0.186732, 31.299858], [2.803718, 0.186732, 39.456843], [2.803718, 0.186732, 47.613828], [0.077459, 3.028232, 31.299858], [0.077459, 3.028232, 39.456843], [0.077459, 3.028232, 47.613828]]}, "structure_after_relaxing_A": {"symbols": ["O", "O", "O", "O", "O", "O", "O", "O", "O", "O", "O", "O", "O", "O", "O", "O", "O", "O", "O", "O", "O", "O", "O", "O", "O", "O", "O", "O", "O", "O", "O", "O", "O", "In", "In", "In", "In", "In", "In", "In", "In", "Sc", "Sc", "Sc", "La", "La", "La", "La", "La", "La", "La", "La", "La", "La", "La", "O", "O", "O", "O", "O", "O", "O", "O", "O", "O", "O", "O", "O", "O", "O", "O", "O", "O", "O", "O", "O", "O", "O", "O", "O", "O", "O", "O", "O", "O", "O", "O", "O", "O", "O", "O", "O", "O", "O", "Sc", "Sc", "Sc", "Sc", "Sc", "Sc", "Sc", "Sc", "Sc", "Sc", "Sc", "Sc", "Sc", "La", "La", "La", "La", "La", "La", "La", "La", "La", "La", "La", "La", "La"], "cell": [[5.683, 0.0, 0.0], [0.0, 5.683, 0.0], [0.019838, -0.035409, 49.653074]], "positions": [[1.186675, 1.678698, 49.242738], [1.138438, 1.69668, 7.888174], [1.146548, 1.681349, 16.303117], [3.977348, 1.121739, 8.931271], [3.985194, 1.109204, 17.354794], [1.739022, 4.473361, 49.226959], [1.72008, 4.535509, 7.899909], [1.725679, 4.520253, 16.314765], [4.55899, 3.960568, 8.943006], [4.564896, 3.94793, 17.36608], [0.594332, 0.181776, 2.126386], [0.611813, 0.180408, 10.520783], [0.619268, 0.166117, 18.941616], [2.274846, 3.017492, 2.128937], [2.264318, 3.016801, 10.567741], [2.269712, 3.002409, 18.988063], [1.171587, 1.710933, 4.665784], [1.181053, 1.696018, 13.085177], [1.187931, 1.680074, 21.511357], [3.965892, 1.163254, 3.731401], [3.976778, 1.14932, 12.147372], [3.982039, 1.130091, 20.578477], [1.71782, 4.506942, 4.680904], [1.727864, 4.495052, 13.099397], [1.73668, 4.479227, 21.524006], [4.511621, 3.96262, 3.73575], [4.523589, 3.948354, 12.161592], [4.532314, 3.928786, 20.592426], [5.082512, 5.476136, 6.311952], [5.092829, 5.463964, 14.725986], [3.43305, 2.640342, 6.261138], [3.440324, 2.627571, 14.679028], [3.418078, 2.634722, 23.109087], [-0.000547, -0.008882, 0.038802], [0.007214, 5.670124, 8.41559], [0.014254, 5.656574, 16.834165], [2.848714, 2.828624, 8.41559], [2.855266, 2.815022, 16.834334], [-0.003951, 5.677094, 4.214348], [0.010821, 5.663686, 12.623385], [0.022076, 5.645644, 21.046779], [2.845053, 2.836664, 4.20116], [2.852321, 2.822186, 12.623385], [2.853569, 2.803904, 21.046794], [2.916362, 5.436032, 2.12321], [2.930477, 5.416518, 10.541561], [2.938716, 5.401775, 18.965978], [5.620855, 2.593371, 2.123642], [5.620494, 2.577151, 10.548921], [5.625355, 2.562481, 18.973159], [2.763498, 0.241757, 6.286806], [2.774165, 0.227853, 14.705209], [0.076503, 3.078471, 6.281014], [0.084149, 3.067221, 14.697848], [0.079917, 3.03793, 23.12861], [1.189905, 1.645734, 24.740335], [1.187646, 1.643296, 32.91412], [1.188494, 1.642445, 41.070553], [4.032017, 1.133667, 25.602782], [4.029146, 1.127386, 33.764088], [4.030549, 1.126793, 41.921765], [3.960216, 1.158125, 0.506875], [1.696438, 4.488117, 24.75016], [1.69353, 4.484796, 32.91412], [1.693939, 4.483198, 41.071844], [4.53492, 3.97154, 25.601787], [4.53503, 3.968886, 33.764088], [4.53525, 3.968882, 41.922489], [4.51213, 3.958093, 0.507095], [0.56904, 0.129343, 27.215272], [0.567733, 0.126867, 35.37835], [0.570443, 0.125781, 43.535521], [2.315154, 2.968589, 27.210547], [2.313444, 2.968367, 35.37835], [2.315599, 2.965064, 43.540883], [1.188221, 1.644256, 29.682411], [1.187646, 1.643296, 37.84258], [1.191454, 1.640137, 46.010235], [4.029738, 1.128541, 28.830251], [4.029146, 1.127386, 36.992613], [4.034406, 1.130457, 45.146873], [1.693742, 4.485256, 29.680938], [1.69353, 4.484796, 37.84258], [1.697429, 4.48334, 46.000356], [4.535052, 3.970767, 28.829478], [4.53503, 3.968886, 36.992613], [4.535029, 3.968215, 45.146586], [5.134261, 5.475077, 23.153379], [5.155538, 5.485773, 31.297204], [5.154944, 5.485315, 39.456843], [5.134497, 5.467916, 47.592394], [3.40915, 2.644275, 31.296617], [3.409233, 2.643815, 39.456843], [3.419739, 2.629157, 47.639898], [0.01967, 5.651338, 25.177816], [0.019839, 5.647591, 33.339104], [0.020775, 5.647181, 41.495762], [2.865285, 2.809485, 25.16551], [2.861338, 2.806091, 33.339104], [2.861868, 2.804747, 41.498141], [2.837392, 2.833317, 0.053042], [0.020282, 5.64886, 29.256328], [0.019839, 5.647591, 37.417597], [0.02154, 5.6461, 45.570439], [2.861655, 2.806479, 29.25431], [2.861338, 2.806091, 37.417597], [2.867383, 2.804896, 45.585113], [2.920585, 5.426214, 27.214241], [2.918958, 5.42545, 35.37835], [2.921989, 5.422593, 43.537158], [5.645482, 2.587091, 27.214629], [5.645218, 2.58395, 35.37835], [5.646459, 2.583567, 43.535974], [2.795112, 0.196513, 23.134576], [2.803488, 0.18692, 31.297218], [2.803718, 0.186732, 39.456843], [2.796432, 0.191496, 47.616139], [0.078051, 3.028317, 31.29765], [0.077459, 3.028232, 39.456843], [0.082264, 3.030445, 47.62069]]}}, "run_times": ["r²SCAN relaxation of a strained layer in the DFT code, 4 runs (20 atoms): 29 to 146 s each on 16 vCPUs (AMD EPYC, Intel Xeon).", "r²SCAN bands and permittivity of a strained layer in the DFT code, 2 runs (20 atoms): 83 to 96 s each on 16 vCPUs (AMD EPYC).", "r²SCAN, HSE06, dielectric-dependent hybrid and spin–orbit levels of a strained layer in the DFT code, 2 runs (20 atoms): 179 to 439 s each on 16 vCPUs (AMD EPYC, Intel Xeon).", "r²SCAN relaxation of the superlattice (120 atoms): 277 s on 16 vCPUs (Intel Xeon)."]}